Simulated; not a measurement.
{"formula": "Ta3Sb2S6", "space_group": "P6_3/mcm", "property": "optical response and colour of a metal", "method": {"name": "r²SCAN", "program": "dft", "known_error": "In our tests on 21 metals, its reflectance near 633 nm missed the measured one by 4 percentage points in the median, but by 19 to 28 in copper, TiN and AuAl₂, and in an earlier test by 38 in VN."}, "notes": ["The spectrum is that of independent particles, without local fields or spin–orbit coupling. The free electrons' damping isn't calculated, but taken as 0.1 eV. The transitions between bands are smeared by 0.1 eV, and their lifetimes, which would smooth peaks and dips, are left out.", "A reflectance is a flat surface's at normal incidence, and the colour is that of its mirror reflection in daylight. They and ε are means over polarisations. The film is free-standing and has that mean ε, and the sunlight is AM1.5G. The sphere is far smaller than the wavelength, and a value for a range is a mean over photon energy. The dip is the lowest clear local minimum from 390 to 750 nm, and its place is only rough.", "The lowest plasmon is taken as the first energy at which ε₁ rises through zero with an ε₂ under 2, or under 5 if that zero is sharp. The strongest peak of energy loss can lie far higher. Over 8 eV ε₁ often grazes zero, so the plasmon can be many eV wide, and another zero could have counted. Its energy hasn't been tested against measurement."], "values": {"unscreened_plasma_energy_of_free_electrons_eV": 2.53, "least_unscreened_plasma_energy_over_polarisations_eV": 2.33, "polarisation_of_plasmon_and_onset": "across c", "lowest_plasmon_eV": 20.46, "interband_onset_eV": null, "reflectance_percent": {"450 nm": 34, "550 nm": 37, "633 nm": 39, "650 nm": 39}, "permittivity_at_633_nm": {"ε1": 8.4, "ε2": 12}, "dip_in_reflectance": {"wavelength_nm": 480, "reflectance_percent": 33}, "interband_ε2": {"0.5 eV": 4.8, "0.75 eV": 6.2, "1 eV": 6.8, "1.25 eV": 10, "1.5 eV": 9.9, "2 eV": 12, "3 eV": 9.2, "5 eV": 7.9}, "colour_CIELAB": {"L*": 67, "a*": 2, "b*": 4, "C*": 5}, "sunlight_absorbed_by_an_opaque_piece_percent": 62, "daylight_through_a_10_nm_film_percent": 38, "width_of_hyperbolic_range_eV": 0.0, "absorption_of_a_small_sphere_in_water_um2_per_um3": {"400 to 700 nm": 12, "700 to 1350 nm": 4.4}, "mean_interband_ε2_from_800_to_2500_nm": 7.7}, "structure": {"cell": {"a": 5.723, "c": 17.119}, "sites": [["Ta", "6g", 0.3264, 0, 0.25], ["Sb", "4d", "1/3", "2/3", 0], ["S", "4e", 0, 0, 0.1568], ["S", "8h", "1/3", "2/3", 0.1602]], "relaxed_in": "r²SCAN", "starting_structure": "a guess, made by putting other elements into another crystal's structure, and relaxing or resizing it with learned potentials"}, "ground_state": {"method": "r²SCAN", "program": "dft", "energy_above_hull_meV_per_atom": 22, "magnetic_order": "none"}, "notes_on_the_results": {"notes": ["The free electrons' plasma energy is 2.53 eV (2.6 across c and 2.3 along c). The plasmon is given for light polarised across c, where the crystal conducts best. That polarisation's ε₁ first rises through zero at 0.56 eV, but with an ε₂ of 12 that is too damped to count as a plasmon. The lowest zero that is sharp, or has little loss, is the plasmon at 20.46 eV. By axis, the lowest plasmons are: none under 8 eV (a zero at 0.56 eV is too damped) across c and 0.72 eV along c.", "Up to 8 eV, the mean ε₂ of the transitions between bands has local peaks of 13 at 1.7 eV, 11 at 3.2 eV and 9.7 at 5.6 eV. For light polarised across c, the ε₂ of the transitions between bands is already over 1 at 0.3 eV, the lowest energy that is looked at, so no onset is given. A clear window, in which it stays under 1 just above the plasmon, is looked for only where the plasmon lies under 5 eV.", "Between 0.5 and 5 eV, a small sphere of it in water absorbs with its most prominent peak at 4.48 eV, where its cross-section for each volume is 49 μm² per μm³ and ε is 0.38 + 5.3i for the polarisation that absorbs most. The sphere's plasmon needs ε₁ near −3.5 and a small ε₂.", "From 5.96 eV to 7.05 eV, ε₁ is negative for one polarisation and positive for another, and that is the widest of several such stretches. But to count as hyperbolic it has to be larger in size than ε₂ in both, and no such range is 0.05 eV wide. Within that stretch it comes nearest at 6.28 eV, where ε is −0.61 + 6.9i across c and 1.1 + 10i along c."]}, "run_times": {"this_property": ["r²SCAN single point with independent-particle optics (22 atoms, 192 k-points, 273 bands, k·p interpolation between the k-points): 41 s on 16 vCPUs (AMD EPYC)."]}}